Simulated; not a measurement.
{"formula": "LiLaNp2O8", "space_group": "Cmmm", "property": "band gap", "method": {"name": "HSE06, without phonons or spin–orbit coupling", "program": "dft", "known_error": "We have no test on such magnets, and in our tests on four magnetic dioxides of actinides HSE06 missed the measured gap by 0.3 eV on average."}, "notes": ["Spin–orbit coupling, which is left out, splits a partly filled f shell, and may change this gap markedly.", "Coordinates of k are in the reciprocal axes of the conventional cell.", "The remaining notes are on the crystal's structure and ground state.", "A partly filled 5f shell has several states in r²SCAN, and a calculation can end in one that is up to 0.1 eV per atom above the lowest, with another gap and another ranking of the magnetic orders.", "The ground state's moments on neptunium are the spins alone, without the orbital moments that spin–orbit coupling brings. The real moments on neptunium, and their order, may be quite different, or they may vanish.", "r²SCAN puts the filled 5f levels of neptunium too high and the empty ones too low, so the real gap may be much wider than r²SCAN's, as it was by 1.5 to 2 eV in our tests of three dioxides.", "r²SCAN can choose the wrong magnetic order, or give one to a crystal that really has none."], "values": {"band_gap_eV": 3.36, "gap_type": "indirect, but nearly direct", "valence_top_at": "Γ", "conduction_bottom_at": "zone-boundary point k = (0, 1, 0)", "least_direct_gap_eV": 3.38, "least_direct_gap_at": "Γ", "band_gap_with_spin_orbit_eV": null}, "structure": {"cell": {"a": 6.865, "b": 7.362, "c": 6.994}, "sites": [["Li", "2a", 0, 0, 0], ["La", "2d", 0, 0, 0.5], ["Np", "4l", 0, 0.5, 0.2409], ["O", "4i", 0, 0.3268, 0], ["O", "4j", 0, 0.3258, 0.5], ["O", "8o", 0.2208, 0, 0.2348]], "relaxed_in": "r²SCAN", "starting_structure": "a calculated one from the Alexandria database"}, "ground_state": {"method": "r²SCAN", "program": "dft", "energy_above_hull_meV_per_atom": 55, "band_gap_eV": 1.53, "band_gap_with_spin_orbit_eV": 1.15, "magnetic_order": "antiferromagnetic"}, "notes_on_the_results": {"notes": ["HSE06 with spin–orbit coupling isn't set up here for magnets. The change that the coupling makes in r²SCAN would leave a gap of 2.98 eV, but what it does to this partly filled shell there needn't hold in HSE06."]}, "run_times": {"this_property": ["HSE06 single point with band energies, 2 runs (12 atoms, 45 k-points, bands at 5 k-points, spin-polarised): 3.1 to 3.5 min each on 16 vCPUs (Intel Xeon).", "PBEsol+U single point, 2 runs (12 atoms, 3×3×3 k-mesh, spin-polarised): 17 to 19 s each on 4 vCPUs (Intel Xeon).", "PBEsol+U search for the lowest filling of the orbitals (12 atoms, 3×3×3 k-mesh, spin-polarised, light settings): 38 s on 4 vCPUs (Intel Xeon).", "Together these used 1.8 vCPU-hours."]}}